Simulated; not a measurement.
{"formula": "ZrTa(PO4)3", "space_group": "R3c", "property": "electric field gradients and quadrupole couplings", "method": {"name": "r²SCAN", "program": "dft", "known_error": "In our tests on 74 crystals, 83 quadrupole couplings of various elements lay typically 10% from the measured ones, and within 25% four times in five, though small ones can be far off."}, "notes": ["The gradients are for atoms at rest. Vzz is the tensor's principal value of largest size. A coupling is the size of eQVzz/h, for the isotope's tabulated quadrupole moment Q (Stone, IAEA, INDC(NDS)-0833, 2021). A site's number counts its element's sites in the structure's order.", "Spin–orbit coupling is left out, which can move the gradients at and beside Ta. In our tests it moved some heavy elements' by next to nothing, and Bi's in Bi₂Se₃ by over half.", "The remaining notes are on the crystal's structure and ground state.", "In a wide-gap oxide of Ti, V, Nb, Ta, Mo or W, the gap in r²SCAN is typically 0 to 15% below the measured edge of absorption, by our tests.", "With spin–orbit coupling a gap in r²SCAN is usually too narrow, so it needn't be nearer the real one than the gap without."], "values": {"sites": {"Zr": {"Vzz_1e21_V_per_m2": 3.94, "asymmetry": 0.0, "isotope": "91Zr", "quadrupole_coupling_size_MHz": 16.8, "highest_NQR_line_MHz": 5.03}, "Ta": {"Vzz_1e21_V_per_m2": -0.058, "asymmetry": 0.0, "isotope": "181Ta", "quadrupole_coupling_size_MHz": 4.46, "highest_NQR_line_MHz": 0.955}, "P": {"Vzz_1e21_V_per_m2": -2.29, "asymmetry": 0.37}, "O1": {"Vzz_1e21_V_per_m2": 9.16, "asymmetry": 0.06, "Vzz_axis": "towards a neighbouring P", "isotope": "17O", "quadrupole_coupling_size_MHz": 5.67, "highest_NQR_line_MHz": 1.7}, "O2": {"Vzz_1e21_V_per_m2": 9.82, "asymmetry": 0.09, "Vzz_axis": "towards a neighbouring P", "isotope": "17O", "quadrupole_coupling_size_MHz": 6.08, "highest_NQR_line_MHz": 1.82}, "O3": {"Vzz_1e21_V_per_m2": 9.2, "asymmetry": 0.06, "Vzz_axis": "towards a neighbouring P", "isotope": "17O", "quadrupole_coupling_size_MHz": 5.69, "highest_NQR_line_MHz": 1.71}, "O4": {"Vzz_1e21_V_per_m2": 10.2, "asymmetry": 0.07, "Vzz_axis": "towards a neighbouring P", "isotope": "17O", "quadrupole_coupling_size_MHz": 6.33, "highest_NQR_line_MHz": 1.9}}}, "structure": {"cell": {"a": 8.803, "c": 22.515}, "sites": [["Zr", "6a", 0, 0, -0.0003], ["Ta", "6a", 0, 0, 0.2171], ["P", "18b", 0.0585, 0.3797, 0.2767], ["O", "18b", 0.0198, 0.1953, 0.5556], ["O", "18b", 0.047, 0.1998, 0.2671], ["O", "18b", 0.1411, 0.458, 0.6201], ["O", "18b", 0.1759, 0.466, 0.3317]], "relaxed_in": "r²SCAN", "starting_structure": "a guess, made by putting other elements into another crystal's structure, and relaxing or resizing it with learned potentials"}, "ground_state": {"method": "r²SCAN", "program": "dft", "energy_above_hull_meV_per_atom": 0, "magnetic_order": "none"}, "notes_on_the_results": {"notes": ["By Löwdin's projections, O2's p orbital along the axis of Vzz holds 1.53 electrons, and the two across it 1.76 each on average; O3's p orbital along the axis of Vzz holds 1.55 electrons, and the two across it 1.77 each on average; O4's p orbital along the axis of Vzz holds 1.54 electrons, and the two across it 1.77 each on average. These counts move charge from anions to cations, so they compare only between sites with like neighbours, and to about 0.03 electron. In our tests such counts followed large changes of a gradient, but not always those of about 10%."]}, "run_times": {"this_property": ["r²SCAN single point with electric field gradients (34 atoms, 108 k-points): 15 s on 16 vCPUs (AMD EPYC).", "r²SCAN single point (34 atoms, 108 k-points): 21 s on 16 vCPUs (AMD EPYC).", "Together these used 9.6 vCPU-minutes."]}}